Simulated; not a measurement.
{"formula": "WSi2", "space_group": "I4/mmm", "property": "the elastic constants, and the bulk, shear and Young's moduli", "method": {"name": "small strains, starting from the crystal as relaxed in revPBE", "program": "our DFT code", "run_in": "revPBE", "as_run": ["Our DFT code strained the relaxed crystal, in revPBE."], "in_general": "The cell is strained slightly along each independent direction, its atoms are relaxed, and the elastic constants are read from the stresses, in the ground state's own method and magnetic order. The moduli are Hill's means for a dense polycrystal at 0 K. They say how a perfect crystal gives at first, and nothing of when it yields or breaks. Our DFT code, VASP or ABINIT gives the forces and stresses, and our own scripts fit the constants to them. Outside our DFT code they also relax the atoms, and they correct VASP's stress for its cutoff."}, "notes": ["Our DFT code strained the relaxed crystal, in revPBE."], "values": {"bulk_modulus_in_GPa": 215, "shear_modulus_in_GPa": 186, "Young's_modulus_in_GPa": 434}, "structure": {"cell": {"a": 3.239, "c": 7.889}, "sites": [["W", "2a", 0, 0, 0], ["Si", "4e", 0, 0, 0.3346]], "relaxed_in": "revPBE", "starting_structure": "a measured one from the Crystallography Open Database"}, "notes_on_the_results": {"notes": ["Elastic constants in GPa (atoms relaxed under strains of about 2%, x along a and y in the plane of a and b): C₁₁ = 412, C₁₂ = 114, C₁₃ = 91.0, C₃₃ = 522, C₄₄ = 196, C₆₆ = 196.", "A polycrystal, by Hill's mean: bulk modulus 215 GPa, shear modulus 186 GPa, Young's modulus 434 GPa, Poisson's ratio 0.16."]}, "run_times": {"this_calculation": ["Our DFT code, revPBE relaxation in a fixed cell for the elastic constants, 4 runs (3 atoms, 23×23×23 k-mesh, 3 steps): 7 to 20 s each on 16 vCPUs (AMD EPYC), summing to 51 s."]}}